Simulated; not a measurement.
{"formula": "ScNb3Ru4", "space_group": "Pmmm", "property": "electric field gradients and quadrupole couplings", "method": {"name": "r²SCAN", "program": "dft", "known_error": "In our tests on 74 crystals, none a known magnet or with a U, 83 quadrupole couplings lay typically 10% from the measured ones, but small ones can be far off, and in four salts with nearly degenerate d orbitals Fe's Mössbauer splittings were mostly 1.6 to 3 times too large."}, "notes": ["The gradients are for atoms at rest. Vzz is the tensor's principal value of largest size. A coupling is the size of eQVzz/h, for the isotope's tabulated quadrupole moment Q (Stone, IAEA, INDC(NDS)-0833, 2021). A site's number counts its element's sites in the structure's order.", "The gradients are those of the magnetic state, whose order, uneven filling of the orbitals or slight distortion can give a site a gradient or an asymmetry that the structure's symmetry forbids. Where it makes a site's atoms differ, the largest is given. An NQR line leaves out the hyperfine field of that order, which would split it."], "caution": "Some of these results are doubtful; see the notes after them.", "structure": {"cell": {"a": 3.154, "b": 4.495, "c": 8.952}, "sites": [["Sc", "1a", 0, 0, 0], ["Nb", "1c", 0, 0, 0.5], ["Nb", "2r", 0, 0.5, 0.2496], ["Ru", "1f", 0.5, 0.5, 0], ["Ru", "1h", 0.5, 0.5, 0.5], ["Ru", "2s", 0.5, 0, 0.2551]], "relaxed_in": "r²SCAN", "starting_structure": "a calculated one from the Alexandria database"}, "values": {"sites": {"Sc": {"Vzz_1e21_V_per_m2": -1.03, "asymmetry": 0.57, "isotope": "45Sc", "quadrupole_coupling_size_MHz": 5.49, "highest_NQR_line_MHz": 1.14}, "Nb1": {"Vzz_1e21_V_per_m2": -1.09, "asymmetry": 0.91, "Vzz_axis": "along c", "isotope": "93Nb", "quadrupole_coupling_size_MHz": 8.46, "highest_NQR_line_MHz": 1.31}, "Nb2": {"Vzz_1e21_V_per_m2": -0.8, "asymmetry": 0.12, "Vzz_axis": "along a", "isotope": "93Nb", "quadrupole_coupling_size_MHz": 6.19, "highest_NQR_line_MHz": 1.03}, "Ru1": {"Vzz_1e21_V_per_m2": -2.46, "asymmetry": 0.26, "isotope": "101Ru", "quadrupole_coupling_size_MHz": 27.3, "highest_NQR_line_MHz": 8.09}, "Ru2": {"Vzz_1e21_V_per_m2": -0.46, "asymmetry": 0.71, "isotope": "101Ru", "quadrupole_coupling_size_MHz": 5.1, "highest_NQR_line_MHz": 1.42}, "Ru3": {"Vzz_1e21_V_per_m2": 1.33, "asymmetry": 0.85, "isotope": "101Ru", "quadrupole_coupling_size_MHz": 14.7, "highest_NQR_line_MHz": 4.0}}}, "ground_state": {"method": "r²SCAN", "program": "dft", "energy_above_hull_meV_per_atom": 52, "magnetic_order": "ferromagnetic", "kind_of_order_is_decided_in_this_method": false}, "notes_on_the_results": {"notes": ["At Nb2, a coarser mesh of k-points changes the gradient by 9%.", "By Löwdin's projections, Nb1's d orbitals hold 4.13 electrons, and dxy + dx²−y² − (dxz + dyz)/2 − dz² is −0.01, with z along the axis of Vzz; Nb2's d orbitals hold 4.12 electrons, and dxy + dx²−y² − (dxz + dyz)/2 − dz² is −0.01, with z along the axis of Vzz. These counts move charge from anions to cations, so they compare only between sites with like neighbours, and to about 0.03 electron. A positive imbalance makes Vzz more positive, but uneven p orbitals, which aren't counted, often outweigh it.", "At Sc, Ru1, Ru2 and Ru3, a coarser mesh of k-points may change the gradient by up to a quarter, or by 0.04 × 10²¹ V/m² where it is small.", "Where the asymmetry is near 1, Vzz's sign and axis say little.", "The remaining notes are on the crystal's structure and ground state.", "The magnetic order is undecided, since the lowest states are too close to rank with confidence. DFT often gives a metal weak moments that the real one lacks, so this one's may not be real."]}, "run_times": {"this_property": ["r²SCAN single point with electric field gradients, 2 runs (8 atoms, spin-polarised): 48 s (1,400 k-points) and 99 s (3,136 k-points) on 16 vCPUs (AMD EPYC).", "r²SCAN single point (8 atoms, 704 k-points, spin-polarised): 39 s on 16 vCPUs (AMD EPYC).", "Together these used 50 vCPU-minutes."]}}